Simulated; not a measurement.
{"formula": "SrS4O13", "space_group": "C2/c", "property": "band gap under pressure", "method": {"name": "r²SCAN, from cells of slightly less and more volume with the shape and atoms relaxed, at 0 K", "program": "dft", "known_error": "In our tests of r²SCAN on nine mostly stiff crystals without moments, the gap's dE/d ln V was on average 1.0 eV from the measured one and its dE/dP 7 meV per GPa, though a soft crystal's error per GPa can be many times that."}, "notes": ["The remaining notes are on the crystal's structure and ground state.", "The gap in r²SCAN is typically 20 to 30% too narrow, by our tests."], "values": {"gap_slope_with_pressure_meV_per_GPa": 56.8, "gap_slope_with_log_volume_eV": -1.4, "least_direct_gap_slope_with_log_volume_eV": -1.4, "hydrostatic_bulk_modulus_GPa": 24.6}, "structure": {"cell": {"a": 9.079, "b": 11.556, "c": 9.392, "beta": 98.34}, "sites": [["Sr", "4e", 0, 0.1926, 0.25], ["S", "8f", 0.1006, 0.3307, 0.8845], ["S", "8f", 0.2389, 0.0534, 0.5778], ["O", "4e", 0, 0.6045, 0.25], ["O", "8f", 0.006, 0.2611, 0.9577], ["O", "8f", 0.1254, 0.0072, 0.1388], ["O", "8f", 0.1456, 0.4373, 0.9756], ["O", "8f", 0.1537, 0.3837, 0.3256], ["O", "8f", 0.1987, 0.1017, 0.4371], ["O", "8f", 0.2223, 0.2775, 0.8298]], "relaxed_in": "r²SCAN", "starting_structure": "a guess, made by putting other elements into another crystal's structure, and relaxing or resizing it with learned potentials"}, "ground_state": {"method": "r²SCAN", "program": "dft", "energy_above_hull_meV_per_atom": 0, "band_gap_eV": 5.73, "magnetic_order": "none"}, "notes_on_the_results": {"notes": ["With 2% less and more volume (steps of 0.02 in ln V), and the shape and atoms relaxed, the pressure changes by +0.54 and −0.44 GPa, which is a bulk modulus of 24.6 GPa. Each 1% of volume changes a by 0.44%, b by 0.46% and c by 0.16%, and the angles too.", "The r²SCAN gap changes by +31 meV when squeezed and by −25 meV when stretched, so dE/d ln V is −1.40 eV and dE/dP is 56.8 meV per GPa.", "The gap stays direct, so the least direct gap has nearly the same slope."]}, "run_times": {"this_property": ["r²SCAN relaxation in a fixed cell, 9 runs (36 atoms, 100 k-points): from 40 s (5 steps) to 77 s (10 steps) on 16 vCPUs, summing to 8.1 min.", "r²SCAN single point with band energies, 3 runs (36 atoms, bands at 50 k-points): from 12 s to 20 s (both of those: 18 k-points) on 16 vCPUs (AMD EPYC), summing to 47 s.", "Together these used 2.4 vCPU-hours."]}}